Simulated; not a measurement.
{"material": "amorphous C₇₈Si₁₂N₁₀ at 2.851 g/cm³", "family": "covalent amorphous films", "design": {"base": "C", "second": "Si", "second_percent": 12, "third": "N", "third_percent": 10, "fourth": null, "fourth_percent": 0, "packing": 88}, "nominal_atomic_percent": {"C": 78.0, "N": 10.0, "Si": 12.0}, "method": "One cell of this glass, which learned potentials quenched from the melt and DFT then relaxed. One cell's values scatter about the glass's. Springs hindered gas molecules from forming while it was hot, and where there is Si they also hinder any O from bonding to C or H. The density is an input. So fast a quench leaves far more dangling bonds than a real film has, and the composition may really crystallise or unmix. VASP then calculated the cells in r²SCAN+rVV10 at one k-point, without spin. A learned potential proposes how the ions follow a strain or a field, and directions in which it slides are pinned. That can leave one cell's modulus a fifth too high. The moduli are Voigt's averages, an upper bound. Neighbours are counted within 0.4 Å of the sum of their covalent radii but not across four-membered rings, and their means are over the atoms other than hydrogen. The mean bond length averages each kind of bond's median, and leaves out bonds to hydrogen. The formation energy is from the elements' crystals and molecules, with no correction. The electrons' responses are plain r²SCAN's. The spectrum is of independent electrons on a finer mesh, with the empty bands raised by HSE06's shift. The index is at 633 nm, from ε∞ in a finite field, with that spectrum's dispersion.", "check_against_measurements": {"summary": "Against measurements on deposited films, at their measured densities, this method's mean error, and its root-mean-square error in a change, were: Young's modulus 15% high and 31% (9 cases, and 4 with no value); index 31% high and 76% (10 cases, and 7 with no value); dielectric constant κ 4% low and 23% (13 cases, and 1 with no value). Over amorphous materials of all sorts, they were 1% high and 2% for 50 bond lengths, and 1% high and 13% for 53 coordination numbers. The index did no better than predicting no change. No formation energy or thermal conductivity was compared.", "properties": {"Young's modulus": {"bar": "missed, with an error in a change of 31%, against a bar of 22% and 143% for predicting no change", "least_change_taken_as_resolved": "37%"}, "dielectric constant κ": {"bar": "missed, with an error in a change of 23%, against a bar of 15% and 40% for predicting no change", "least_change_taken_as_resolved": "27%"}, "mean bond length": {"bar": "missed, with an error in a change of 2.7% among films, against a bar of 2% and 22% for predicting no change", "least_change_taken_as_resolved": "4%"}, "mean coordination number": {"bar": "missed, with an error in a change of 13% (15% among films), against a bar of 10% and 69% for predicting no change", "least_change_taken_as_resolved": "17%"}}, "failed": {"refractive index": "an error in a change of 76%, against a bar of 3.5% and 18% for predicting no change"}}, "caution": "Some of these results are doubtful; see the notes after them.", "atoms_in_the_cell": {"C": 78, "N": 10, "Si": 12}, "density_g_per_cm3": 2.851, "youngs_modulus_gpa": 337.993, "mean_coordination": 3.3, "mean_bond_length_angstrom": 1.55, "formation_energy_ev_per_atom": 0.398, "pressure_gpa": 7.189, "bulk_modulus_gpa": 216.823, "shear_modulus_gpa": 136.266, "hse06_gap_between_levels_at_gamma_ev": 0.223, "failures": ["It gave no response to a field. Its gap in r²SCAN is under 0.25 eV, which is too narrow for a finite field."], "structure_from_the_learned_potential": {"cubic_cell_side_angstrom": 9.373, "positions_angstrom": {"C": [[1.665, 2.198, 7.76], [2.217, 0.97, 4.82], [7.751, 6.658, 1.439], [0.175, 1.371, 1.816], [4.971, 3.77, 1.485], [2.155, 3.385, 5.68], [6.999, 7.755, 1.363], [7.132, 3.173, 4.411], [1.979, 1.04, 3.283], [4.185, 7.408, 3.919], [0.749, 9.022, 7.976], [0.431, 7.387, 3.917], [0.641, 0.441, 2.817], [6.301, 6.817, 4.84], [3.664, 8.535, 1.015], [4.007, 6.254, 8.352], [3.267, 5.433, 7.466], [4.927, 4.91, 4.352], [4.163, 4.467, 0.604], [2.977, 4.634, 2.868], [9.054, 4.913, 7.821], [2.519, 3.158, 7.088], [8.301, 8.031, 6.061], [8.173, 2.201, 4.571], [0.177, 0.474, 6.976], [8.697, 9.363, 6.021], [2.556, 8.913, 5.134], [7.852, 8.865, 3.89], [0.261, 4.23, 4.656], [2.063, 5.909, 5.232], [4.735, 7.131, 7.572], [4.203, 5.904, 0.336], [5.188, 1.926, 8.042], [3.893, 6.947, 1.428], [6.123, 7.298, 7.823], [1.761, 7.218, 0.44], [8.782, 7.229, 7.049], [4.525, 1.31, 9.273], [0.595, 1.866, 6.889], [6.229, 5.489, 4.545], [1.959, 2.427, 2.802], [0.908, 2.616, 1.868], [1.724, 0.107, 8.924], [4.059, 7.26, 6.247], [0.046, 2.785, 4.704], [9.333, 8.696, 3.428], [8.596, 5.185, 4.448], [8.703, 6.581, 4.328], [2.837, 3.328, 3.369], [0.561, 5.308, 8.823], [2.138, 1.502, 8.868], [3.089, 6.094, 6.198], [2.998, 4.158, 7.944], [1.731, 6.984, 4.241], [8.186, 5.975, 7.349], [4.739, 9.353, 0.262], [6.874, 6.044, 7.73], [2.474, 6.403, 1.343], [0.84, 6.73, 8.913], [2.322, 8.497, 0.327], [3.301, 2.128, 0.032], [2.056, 5.239, 1.977], [0.357, 7.668, 7.972], [3.41, 3.612, 9.173], [2.796, 7.992, 3.974], [8.365, 5.512, 1.298], [1.172, 2.178, 5.458], [4.755, 3.658, 5.009], [7.625, 7.528, 4.778], [1.45, 4.623, 5.224], [7.837, 0.678, 4.979], [7.329, 4.581, 4.463], [4.167, 5.339, 3.284], [4.95, 7.362, 5.027], [4.442, 6.642, 2.745], [3.385, 3.061, 4.773], [3.299, 8.573, 6.23], [5.752, 2.719, 4.289]], "N": [[4.968, 0.27, 3.207], [3.662, 9.335, 7.201], [8.332, 2.975, 0.005], [6.357, 4.836, 8.321], [6.463, 0.499, 5.731], [3.559, 1.652, 5.177], [6.833, 1.274, 1.871], [6.29, 3.889, 1.609], [7.263, 2.738, 6.892], [7.437, 0.431, 8.733]], "Si": [[0.624, 4.391, 1.174], [3.326, 9.243, 2.696], [3.654, 1.616, 7.065], [6.356, 8.493, 9.154], [7.326, 4.358, 0.33], [5.202, 1.039, 4.714], [5.733, 2.428, 2.424], [8.692, 3.141, 7.653], [6.696, 1.168, 7.337], [8.064, 1.415, 0.695], [5.777, 3.557, 7.278], [6.584, 9.089, 2.551]]}}, "structure_relaxed_by_dft": {"cubic_cell_side_angstrom": 9.373, "positions_angstrom": {"C": [[1.62, 2.194, 7.79], [2.198, 0.972, 4.83], [7.789, 6.68, 1.422], [0.185, 1.4, 1.82], [5.009, 3.695, 1.431], [2.152, 3.376, 5.691], [7.021, 7.767, 1.351], [7.129, 3.177, 4.4], [1.977, 1.03, 3.304], [4.187, 7.456, 3.947], [0.723, 9.022, 7.991], [0.432, 7.38, 3.918], [0.637, 0.439, 2.832], [6.307, 6.822, 4.828], [3.686, 8.538, 1.01], [3.997, 6.247, 8.347], [3.215, 5.43, 7.48], [4.904, 4.937, 4.398], [4.187, 4.411, 0.612], [2.975, 4.638, 2.854], [9.067, 4.916, 7.783], [2.493, 3.146, 7.115], [8.31, 8.033, 6.042], [8.17, 2.195, 4.549], [0.16, 0.479, 6.981], [8.71, 9.361, 6.001], [2.488, 8.894, 5.157], [7.842, 8.863, 3.885], [0.253, 4.223, 4.641], [2.064, 5.905, 5.24], [4.741, 7.082, 7.593], [4.03, 5.895, 0.388], [5.194, 1.909, 8.044], [3.984, 7.001, 1.438], [6.143, 7.301, 7.854], [1.837, 7.183, 0.348], [8.763, 7.237, 7.044], [4.528, 1.315, 9.286], [0.589, 1.853, 6.881], [6.221, 5.498, 4.535], [1.977, 2.423, 2.816], [0.921, 2.614, 1.858], [1.691, 0.1, 8.946], [4.055, 7.259, 6.259], [0.038, 2.779, 4.698], [9.329, 8.697, 3.414], [8.594, 5.169, 4.428], [8.707, 6.582, 4.307], [2.833, 3.321, 3.385], [0.573, 5.302, 8.773], [2.097, 1.496, 8.877], [3.113, 6.062, 6.188], [2.938, 4.164, 7.974], [1.755, 6.988, 4.248], [8.184, 5.961, 7.304], [4.754, 9.362, 0.263], [6.886, 6.045, 7.757], [2.647, 6.267, 1.12], [0.863, 6.719, 8.875], [2.338, 8.477, 0.315], [3.282, 2.131, 0.049], [2.104, 5.224, 1.94], [0.342, 7.669, 7.97], [3.368, 3.597, 9.217], [2.801, 8.0, 3.991], [8.395, 5.533, 1.281], [1.17, 2.167, 5.465], [4.757, 3.657, 5.028], [7.631, 7.533, 4.768], [1.452, 4.621, 5.223], [7.837, 0.677, 4.965], [7.322, 4.575, 4.429], [4.147, 5.357, 3.304], [4.97, 7.41, 5.041], [4.401, 6.653, 2.778], [3.385, 3.06, 4.796], [3.262, 8.55, 6.258], [5.748, 2.731, 4.31]], "N": [[4.965, 0.381, 3.142], [3.567, 9.343, 7.225], [8.294, 2.996, 0.01], [6.341, 4.842, 8.35], [6.483, 0.5, 5.723], [3.555, 1.645, 5.168], [6.885, 1.281, 1.902], [6.305, 3.91, 1.701], [7.261, 2.751, 6.884], [7.474, 0.472, 8.732]], "Si": [[0.645, 4.418, 1.141], [3.324, 9.244, 2.692], [3.654, 1.609, 7.078], [6.4, 8.528, 9.137], [7.29, 4.376, 0.391], [5.204, 1.039, 4.717], [5.709, 2.378, 2.434], [8.677, 3.156, 7.663], [6.711, 1.177, 7.333], [8.067, 1.441, 0.692], [5.763, 3.558, 7.285], [6.571, 9.084, 2.541]]}}, "notes_on_the_results": {"known_limit": "A later test found that the cells of amorphous C₇₈Si₁₂N₁₀ at 2.851 g/cm³ (a packing of 88) have partly unmixed. On average, C is 95% of the atoms in a cell's richer half and 59% in the other, where a random mix would give about 85% and 71%. The means over the cells may therefore depend on their size, and needn't be a uniform film's. "}, "run_times": ["melt and quenches on learned NEPs in LAMMPS, and an anneal on PET-MAD-S 1.6, 6 runs (100 atoms): 4,697 to 6,124 s each on 4 vCPUs (AMD EPYC, Intel Xeon).", "r²SCAN+rVV10 relaxation in VASP, 6 runs (100 atoms): 259 to 1,352 s each on 16 vCPUs (AMD EPYC, Intel Xeon).", "r²SCAN response to a field in VASP, with no result, 2 runs: 35 to 40 s each on 16 vCPUs (AMD EPYC, Intel Xeon).", "r²SCAN+rVV10 elastic constants in VASP, 5 runs (100 atoms): 455 to 876 s each on 16 vCPUs (AMD EPYC, Intel Xeon).", "HSE06 levels in VASP, 4 runs (100 atoms): 43 to 57 s each on 16 vCPUs (AMD EPYC, Intel Xeon).", "r²SCAN optical spectrum in VASP, 4 runs (100 atoms): 197 to 419 s each on 16 vCPUs (AMD EPYC).", "r²SCAN response to a field in VASP, 2 runs (100 atoms): 794 to 2,235 s each on 16 vCPUs (AMD EPYC).", "r²SCAN+rVV10 force constants in VASP (100 atoms): 532 s on 16 vCPUs (AMD EPYC).", "r²SCAN+rVV10 force constants in VASP, with no result: 384 s on 16 vCPUs (AMD EPYC).", "r²SCAN+rVV10 elastic constants in VASP, with no result: 361 s on 16 vCPUs (AMD EPYC)."]}